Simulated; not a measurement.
{"series": "Exchange of hydroxide, oxide or water for H₄SiO₄, to give M(V) with 2 × silicate, at a net charge of 0", "what_changes": "the element M", "about": "These values are gathered from the members' own records, and the series may have further members that aren't given here. A pair of members is compared in the methods that have both. The methods disagree on it if two put it in opposite orders, each by more than any stated margin, and it's otherwise too close to tell if one is within that margin. Signs are counted likewise. A percentage is null where the mean size is within the margin. Agreement between methods doesn't show that they're right.", "quantities": [{"quantity": "log₁₀ K of exchange, with 12 outer waters", "methods_and_checks": ["Single points in def2-TZVPD and SMD water, with any CCSD(T) in a local approximation (DLPNO) and near its basis limit, on B3LYP-D4's structures and vibrations of the lowest forms that a learned potential proposed, at 25 °C. Any CCSD(T) has ωB97M-V's outer waters. All methods share their arrangements, which scatter by about 6 kJ/mol a solute, so small differences between members may be chance. We found too few measured constants of this sort to check it. As a rough guide, this is the check of our binding constants. Against 553 binding constants that were measured, or follow from measured constants, ωB97M-V's values with 12 outer waters were 2.5 powers of ten off on average (50% of their mean size), with a mean error of +1.8."], "members": [{"member": "Nb", "note": "[NbO(H₃SiO₄)(OH)₂(H₂O)₂] + H₄SiO₄ ⇌ [NbO(H₃SiO₄)₂(OH)(H₂O)₂] + H₂O.", "ωB97M-V": 3.4, "PBE0-D3(BJ)": 3.4, "r²SCAN-D4": 2.3}, {"member": "Ta", "note": "[Ta(H₃SiO₄)(OH)₄(H₂O)] + H₄SiO₄ ⇌ [Ta(H₃SiO₄)₂(OH)₃(H₂O)] + H₂O.", "ωB97M-V": -1.0, "PBE0-D3(BJ)": -0.9, "r²SCAN-D4": -2.0}], "agreement": {"margin": 0.5, "all methods": {"on_each_member's_sign": {"agree": 2, "disagree": 0}, "on_each_pair's_order": {"agree": 1, "disagree": 0}}, "PBE0-D3(BJ) against ωB97M-V": {"on_each_member's_sign": {"agree": 2, "disagree": 0}, "on_each_pair's_order": {"agree": 1, "disagree": 0}, "mean_difference": 0.05, "mean_absolute_difference_as_percent_of_the_mean_size": 2.3, "mean_absolute_difference_in_changes_between_members_as_percent_of_their_mean_size": 2.3}, "r²SCAN-D4 against ωB97M-V": {"on_each_member's_sign": {"agree": 2, "disagree": 0}, "on_each_pair's_order": {"agree": 1, "disagree": 0}, "mean_difference": -1.05, "mean_absolute_difference_as_percent_of_the_mean_size": 47.7, "mean_absolute_difference_in_changes_between_members_as_percent_of_their_mean_size": 2.3}}}, {"quantity": "log₁₀ K of exchange, with no outer waters", "methods_and_checks": ["Single points in def2-TZVPD and SMD water, with any CCSD(T) in a local approximation (DLPNO) and near its basis limit, on B3LYP-D4's structures and vibrations of the lowest forms that a learned potential proposed, at 25 °C. Each species' form was chosen by ωB97M-V, allowing for outer waters, and so needn't be its lowest without them, or in another method. We found too few measured constants of this sort to check it. As a rough guide, this is the check of our binding constants. Against 553 binding constants that were measured, or follow from measured constants, ωB97M-V's values with no outer waters were 9.3 powers of ten off on average (185% of their mean size), with a mean error of +9.3."], "members": [{"member": "Nb", "note": "[NbO(H₃SiO₄)(OH)₂(H₂O)₂] + H₄SiO₄ ⇌ [NbO(H₃SiO₄)₂(OH)(H₂O)₂] + H₂O.", "ωB97M-V": 1.9, "PBE0-D3(BJ)": 2.1, "r²SCAN-D4": 1.7, "LC-ωPBE-D3(BJ)": 2.5}, {"member": "Ta", "note": "[Ta(H₃SiO₄)(OH)₄(H₂O)] + H₄SiO₄ ⇌ [Ta(H₃SiO₄)₂(OH)₃(H₂O)] + H₂O.", "ωB97M-V": 2.2, "PBE0-D3(BJ)": 2.5, "r²SCAN-D4": 2.2, "LC-ωPBE-D3(BJ)": 2.5}], "agreement": {"margin": 0.5, "all methods": {"on_each_member's_sign": {"agree": 2, "disagree": 0}, "on_each_pair's_order": {"agree": 0, "disagree": 0, "too_close_to_tell": 1}}, "PBE0-D3(BJ) against ωB97M-V": {"on_each_member's_sign": {"agree": 2, "disagree": 0}, "on_each_pair's_order": {"agree": 0, "disagree": 0, "too_close_to_tell": 1}, "mean_difference": 0.25, "mean_absolute_difference_as_percent_of_the_mean_size": 12.2, "mean_absolute_difference_in_changes_between_members_as_percent_of_their_mean_size": null}, "r²SCAN-D4 against ωB97M-V": {"on_each_member's_sign": {"agree": 2, "disagree": 0}, "on_each_pair's_order": {"agree": 0, "disagree": 0, "too_close_to_tell": 1}, "mean_difference": -0.1, "mean_absolute_difference_as_percent_of_the_mean_size": 4.9, "mean_absolute_difference_in_changes_between_members_as_percent_of_their_mean_size": null}, "LC-ωPBE-D3(BJ) against ωB97M-V": {"on_each_member's_sign": {"agree": 2, "disagree": 0}, "on_each_pair's_order": {"agree": 0, "disagree": 0, "too_close_to_tell": 1}, "mean_difference": 0.45, "mean_absolute_difference_as_percent_of_the_mean_size": 22.0, "mean_absolute_difference_in_changes_between_members_as_percent_of_their_mean_size": null}}}, {"quantity": "the product's shortest bond from the centre to that ligand, in Å", "methods_and_checks": ["B3LYP-D4 in C-PCM water, with no outer waters. Each species' form was chosen by ωB97M-V, allowing for outer waters, and so needn't be its lowest without them, or in another method."], "members": [{"member": "Nb", "note": "In [NbO(H₃SiO₄)₂(OH)(H₂O)₂].", "B3LYP-D4": 1.949}, {"member": "Ta", "note": "In [Ta(H₃SiO₄)₂(OH)₃(H₂O)].", "B3LYP-D4": 1.956}]}]}